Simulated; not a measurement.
{"material": "amorphous SiO₂/largely crystalline HfO₂ with an oxide layer of 75% Li and 25% Sc", "family": "dipole layers between amorphous silica and largely crystalline hafnia", "design": {"dopant": "Li", "codopant": "Sc", "share": 25}, "added_cations_1e14_per_cm2": {"Li": 5.44, "Sc": 1.81}, "method": "Learned potentials made this structure. NEP89 quenched the two films, and PET-MAD relaxed them, and then, with every mass set to 25 u, melted the middle of the stack at 5000 K, held it at 3200 K for 4.5 ps, cooled it to 1400 K in 9 ps and then to 100 K, and relaxed it. r²SCAN at 500 eV (PAW, Γ point, dipole correction) then relaxed it for up to 12 steps, towards 0.12 eV/Å. Atoms tagged 0 stayed where the potentials put them, and those tagged 2 moved as one body. The undoped stacks' and crystalline oxides' values were calculated beforehand in the DFT code, with the same PAW files. A threshold shift is the vacuum step of a blank, which is the same stack with a layer of HfO₂, less this stack's.", "check_against_measurements": "This method missed its check: for six elements, differences between mean shifts were 0.32 V off, where 0.25 was allowed and predicting no change gives 0.44. That supports a large change's direction, and not its size. The other quantities are unchecked. No measured shift was compared for Li. Measured with Sc alone, in other stacks: −0.05 V for a whole film of its oxide, with fixed charge taken out (Adachi et al., ECS Transactions 11(4), 157, 2007).", "limits": "There is no silicon channel, gate metal or fixed charge, and the layer was put at the interface by hand. The potentials have no explicit long-range electrostatics. PET-MAD's energies favour large dipoles more than r²SCAN's do, so it probably exaggerates differences between layers. The slab's free faces can set its gap. The melt's height is fixed by an assumed volume for each oxide, which the added thickness mostly repeats.", "note": "This is one small glass. Its step scatters from glass to glass by 0.6 to 1.2 V, depending on the layer, so only the mean of many is a prediction. A state's shares are as the DFT code divides it among the atoms, and another division would give other shares.", "zero_of_the_shifts": "The blank only adds HfO₂ to HfO₂, which should shift nothing, yet its vacuum step lies 0.26 ± 0.05 V from that of the stack with no layer, for an unknown cause. So the zero of these shifts is unsure by about that much, and those from the blank were mostly more negative than the measured ones.", "threshold_shift_of_all_cells_V": {"mean": -0.676, "standard_error": 0.066, "cells": 127, "mean_from_the_stack_with_no_layer": -0.414}, "r2SCAN": {"vacuum_step_hafnia_less_silica_eV": -0.708, "slab_gap_eV": 4.423, "highest_filled_state_shares": {"O": 0.94, "Si": 0.0, "Hf": 0.05, "Li": 0.0, "Sc": 0.0}, "lowest_empty_state_shares": {"O": 0.4, "Si": 0.0, "Hf": 0.6, "Li": 0.0, "Sc": 0.0}, "threshold_shift_V": -0.881, "largest_force_left_eV_per_angstrom": 0.099, "dopants": {"Li": {"effective_coordination_number": 2.87, "oxygen_bond_angstrom": 1.974, "share_of_its_oxygens_on_Si": 0.5, "share_of_its_oxygens_on_Hf": 0.57}, "Sc": {"effective_coordination_number": 3.6, "oxygen_bond_angstrom": 1.988, "share_of_its_oxygens_on_Si": 0.5, "share_of_its_oxygens_on_Hf": 0.5}}, "Si_O_Si_bridges": 45, "oxygens_on_one_Si": 6, "O_O_bonds": 0}, "structure_from_the_learned_potentials": {"cell_angstrom": [10.5, 10.5, 28.0], "elements": "O Si O O Si O O O O O O O Si Si O O Si Si O O Si O O O O O O Si Si O Si Si O Si Si Si O Si O O O Si Si O O O O O Si Si O O Si Si O O O O O O Si O O O O Si O O O O Si O O O O Hf O O Hf O O O O O O O Hf O O O O O O Hf O O O O Hf O O O Hf Hf O O Hf Hf O O O O O O O O Hf O Hf O Hf Hf O Hf O Hf O Hf O Hf Hf O Hf O O Hf O Hf Hf O O Hf O Hf Li Li O Sc Sc O Li Li O Li O O Li O", "tags": "11101010001001110000010010011111101100010101111100010010000101001011001012222211221111222121212211221211112221111112122212222121211121212221121111111111111111", "positions_angstrom": [[2.105, 5.583, 10.273], [2.196, 10.282, 12.873], [10.246, 1.746, 10.685], [10.174, 3.996, 5.34], [6.274, 1.637, 11.84], [6.128, 1.006, 5.818], [5.748, 1.711, 10.314], [4.032, 7.667, 8.441], [0.287, 7.834, 7.656], [8.171, 8.088, 8.005], [5.878, 0.125, 12.373], [9.475, 1.37, 5.731], [5.433, 10.312, 6.712], [2.914, 4.282, 9.633], [10.012, 8.599, 9.913], [9.353, 10.05, 11.759], [9.619, 8.668, 8.406], [2.504, 10.096, 6.974], [2.319, 4.42, 5.718], [2.261, 8.677, 6.172], [0.765, 8.012, 6.111], [6.888, 6.845, 10.127], [1.303, 0.606, 6.601], [10.314, 9.224, 5.5], [8.011, 6.553, 12.558], [5.412, 8.695, 6.394], [7.575, 3.194, 5.642], [2.017, 6.782, 11.412], [4.924, 9.381, 11.826], [4.098, 4.01, 10.713], [6.645, 6.693, 11.77], [8.905, 0.944, 11.018], [10.054, 4.267, 10.006], [4.936, 7.294, 7.137], [4.632, 4.164, 12.25], [0.53, 3.151, 10.718], [6.409, 2.52, 7.944], [6.594, 1.3, 9.005], [6.242, 6.45, 7.584], [1.845, 3.053, 9.758], [8.523, 5.543, 8.564], [0.113, 9.067, 11.323], [10.264, 0.127, 6.385], [8.037, 0.849, 9.634], [0.765, 3.661, 12.204], [3.639, 9.494, 12.777], [5.595, 5.483, 12.192], [1.255, 9.368, 13.801], [9.132, 2.937, 6.048], [0.816, 5.0, 5.972], [6.099, 10.469, 8.195], [2.599, 8.001, 10.537], [6.217, 2.586, 6.319], [9.75, 4.507, 8.438], [2.498, 1.292, 13.335], [9.269, 3.171, 7.652], [0.504, 5.069, 7.57], [4.152, 6.164, 6.26], [0.719, 6.55, 5.408], [4.596, 9.529, 10.266], [3.755, 4.588, 6.491], [3.56, 4.098, 13.468], [2.544, 9.824, 8.566], [3.454, 4.271, 8.055], [1.396, 10.072, 11.431], [7.463, 6.754, 8.577], [5.518, 2.796, 12.646], [7.88, 1.736, 12.02], [3.888, 0.28, 6.571], [4.923, 3.544, 5.992], [3.418, 8.774, 9.426], [9.679, 10.195, 7.848], [1.547, 0.651, 18.728], [2.742, 2.466, 20.64], [0.016, 2.458, 20.835], [4.146, 7.708, 21.13], [2.774, 0.709, 22.591], [8.026, 0.71, 22.592], [10.171, 4.2, 16.808], [2.597, 6.541, 12.85], [0.01, 5.954, 20.839], [8.02, 4.209, 22.606], [0.936, 5.63, 17.599], [8.735, 4.217, 18.912], [3.567, 2.138, 16.708], [10.456, 7.569, 15.309], [9.393, 4.205, 21.13], [2.77, 4.206, 22.601], [0.335, 0.703, 22.65], [8.406, 9.273, 14.265], [2.733, 5.952, 20.643], [3.583, 6.301, 16.658], [7.983, 5.952, 20.645], [7.779, 6.058, 18.468], [7.992, 2.468, 20.645], [0.016, 9.453, 20.831], [9.201, 0.759, 19.021], [4.219, 9.452, 17.095], [1.484, 2.457, 22.223], [8.023, 7.706, 22.596], [4.02, 7.642, 18.983], [5.581, 7.712, 22.66], [5.168, 7.514, 17.057], [0.052, 0.925, 17.385], [0.549, 4.084, 15.102], [8.987, 5.975, 16.88], [4.146, 4.209, 21.13], [6.734, 2.46, 22.227], [5.262, 9.457, 20.838], [0.471, 7.482, 11.831], [9.213, 9.549, 16.966], [6.072, 2.732, 17.624], [6.088, 5.68, 17.602], [3.612, 4.218, 18.907], [6.775, 0.429, 18.223], [0.331, 7.706, 22.655], [10.182, 9.592, 15.047], [5.586, 0.709, 22.653], [9.398, 7.704, 21.127], [5.579, 4.209, 22.659], [8.028, 9.464, 18.556], [4.152, 0.711, 21.126], [2.77, 7.706, 22.598], [6.73, 5.958, 22.23], [5.267, 2.461, 20.837], [7.768, 2.36, 18.487], [5.259, 5.96, 20.844], [2.654, 9.443, 18.423], [2.74, 9.456, 20.642], [2.724, 6.061, 18.464], [0.06, 7.535, 17.333], [9.007, 2.437, 16.946], [1.482, 9.453, 22.222], [1.537, 7.745, 18.742], [7.992, 9.456, 20.643], [2.717, 2.366, 18.496], [0.328, 4.204, 22.656], [9.403, 0.705, 21.125], [6.732, 9.458, 22.224], [4.022, 0.762, 18.991], [5.684, 0.591, 15.201], [1.478, 5.953, 22.227], [9.232, 7.664, 18.969], [5.128, 0.909, 17.082], [9.556, 5.915, 11.792], [5.005, 4.206, 17.423], [5.842, 8.109, 12.234], [1.705, 3.159, 13.832], [6.499, 9.496, 14.343], [0.193, 0.975, 15.416], [1.273, 7.442, 13.921], [3.544, 5.885, 14.317], [1.142, 9.411, 16.931], [8.5, 7.228, 14.381], [6.776, 7.978, 18.277], [0.912, 2.861, 17.75], [4.367, 1.661, 14.207], [5.979, 7.91, 15.314]]}, "structure_after_r2SCAN": {"cell_angstrom": [10.5, 10.5, 28.0], "elements": "O Si O O Si O O O O O O O Si Si O O Si Si O O Si O O O O O O Si Si O Si Si O Si Si Si O Si O O O Si Si O O O O O Si Si O O Si Si O O O O O O Si O O O O Si O O O O Si O O O O Hf O O Hf O O O O O O O Hf O O O O O O Hf O O O O Hf O O O Hf Hf O O Hf Hf O O O O O O O O Hf O Hf O Hf Hf O Hf O Hf O Hf O Hf Hf O Hf O O Hf O Hf Hf O O Hf O Hf Li Li O Sc Sc O Li Li O Li O O Li O", "tags": "11101010001001110000010010011111101100010101111100010010000101001011001012222211221111222121212211221211112221111112122212222121211121212221121111111111111111", "positions_angstrom": [[2.084, 5.582, 10.243], [2.225, 10.305, 12.756], [10.244, 1.752, 10.635], [10.174, 3.996, 5.34], [6.287, 1.668, 11.822], [6.128, 1.006, 5.818], [5.755, 1.755, 10.299], [4.032, 7.667, 8.441], [0.287, 7.834, 7.656], [8.171, 8.088, 8.005], [5.901, 0.138, 12.301], [9.475, 1.37, 5.731], [5.433, 10.312, 6.712], [2.908, 4.282, 9.628], [9.991, 8.613, 9.916], [9.414, 10.083, 11.76], [9.619, 8.668, 8.406], [2.504, 10.096, 6.974], [2.319, 4.42, 5.718], [2.261, 8.677, 6.172], [0.765, 8.012, 6.111], [6.871, 6.839, 10.111], [1.303, 0.606, 6.601], [10.314, 9.224, 5.5], [8.011, 6.55, 12.521], [5.412, 8.695, 6.394], [7.575, 3.194, 5.642], [2.021, 6.766, 11.398], [4.945, 9.395, 11.77], [4.076, 4.017, 10.722], [6.636, 6.693, 11.751], [8.916, 0.952, 11.006], [10.061, 4.267, 10.001], [4.936, 7.294, 7.137], [4.611, 4.18, 12.258], [0.541, 3.144, 10.698], [6.409, 2.52, 7.944], [6.594, 1.3, 9.005], [6.242, 6.45, 7.584], [1.846, 3.048, 9.73], [8.523, 5.543, 8.564], [0.157, 9.087, 11.296], [10.264, 0.127, 6.385], [8.031, 0.831, 9.634], [0.782, 3.63, 12.187], [3.663, 9.506, 12.723], [5.575, 5.499, 12.176], [1.228, 9.405, 13.644], [9.132, 2.937, 6.048], [0.816, 5.0, 5.972], [6.099, 10.469, 8.195], [2.678, 7.971, 10.559], [6.217, 2.586, 6.319], [9.75, 4.507, 8.438], [2.517, 1.306, 13.228], [9.269, 3.171, 7.652], [0.504, 5.069, 7.57], [4.152, 6.164, 6.26], [0.719, 6.55, 5.408], [4.609, 9.562, 10.219], [3.755, 4.588, 6.491], [3.547, 4.056, 13.482], [2.544, 9.824, 8.566], [3.454, 4.271, 8.055], [1.456, 10.085, 11.297], [7.463, 6.754, 8.577], [5.535, 2.829, 12.627], [7.895, 1.76, 12.002], [3.888, 0.28, 6.571], [4.923, 3.544, 5.992], [3.424, 8.777, 9.424], [9.679, 10.195, 7.848], [1.43, 0.759, 18.522], [2.607, 2.575, 20.447], [-0.119, 2.567, 20.642], [4.011, 7.817, 20.937], [2.639, 0.818, 22.398], [7.891, 0.819, 22.398], [10.052, 4.318, 16.655], [2.572, 6.492, 12.84], [-0.125, 6.064, 20.646], [7.885, 4.318, 22.413], [0.816, 5.736, 17.445], [8.629, 4.326, 18.711], [3.443, 2.243, 16.493], [10.389, 7.656, 15.143], [9.258, 4.314, 20.937], [2.635, 4.316, 22.408], [0.2, 0.812, 22.457], [8.345, 9.329, 14.138], [2.598, 6.061, 20.45], [3.469, 6.377, 16.462], [7.848, 6.062, 20.452], [7.663, 6.173, 18.28], [7.858, 2.578, 20.452], [-0.118, 9.562, 20.638], [9.091, 0.867, 18.827], [4.108, 9.552, 16.914], [1.349, 2.566, 22.029], [7.888, 7.815, 22.402], [3.898, 7.741, 18.789], [5.446, 7.822, 22.467], [5.054, 7.614, 16.891], [-0.058, 1.052, 17.191], [0.489, 4.185, 14.989], [8.869, 6.096, 16.688], [4.011, 4.318, 20.937], [6.6, 2.57, 22.034], [5.128, 9.566, 20.645], [0.496, 7.494, 11.784], [9.128, 9.662, 16.774], [5.959, 2.837, 17.444], [5.974, 5.782, 17.435], [3.493, 4.323, 18.714], [6.673, 0.531, 18.017], [0.196, 7.815, 22.462], [10.136, 9.679, 14.869], [5.451, 0.818, 22.46], [9.263, 7.813, 20.934], [5.444, 4.318, 22.466], [7.928, 9.573, 18.362], [4.017, 0.82, 20.933], [2.636, 7.815, 22.404], [6.595, 6.067, 22.037], [5.132, 2.57, 20.644], [7.656, 2.464, 18.292], [5.124, 6.07, 20.651], [2.538, 9.552, 18.225], [2.606, 9.565, 20.449], [2.605, 6.16, 18.283], [-0.048, 7.645, 17.168], [8.9, 2.54, 16.75], [1.348, 9.562, 22.029], [1.422, 7.856, 18.561], [7.858, 9.565, 20.45], [2.604, 2.478, 18.298], [0.194, 4.314, 22.463], [9.268, 0.814, 20.932], [6.598, 9.567, 22.031], [3.902, 0.874, 18.796], [5.622, 0.697, 15.057], [1.344, 6.062, 22.033], [9.117, 7.78, 18.785], [5.017, 1.01, 16.908], [9.569, 5.897, 11.792], [4.901, 4.311, 17.242], [5.855, 8.125, 12.181], [1.655, 3.11, 13.845], [6.448, 9.572, 14.25], [0.154, 1.084, 15.217], [1.259, 7.476, 13.852], [3.401, 5.834, 14.411], [1.053, 9.505, 16.73], [8.489, 7.284, 14.289], [6.666, 8.091, 18.091], [0.796, 2.974, 17.582], [4.321, 1.826, 14.135], [5.909, 7.982, 15.182]]}, "run_times": ["melt and quench of 2 cells with the learned potential PET-MAD, 64 runs (158 atoms): 2,094 to 6,253 s each on 4 vCPUs (AMD EPYC, Intel Xeon).", "r²SCAN relaxation, 127 runs (158 atoms): 86 to 1,004 s each on 16 vCPUs (AMD EPYC, Intel Xeon).", "HSE06 single point, 4 runs (158 atoms): 359 to 595 s each on 16 vCPUs (AMD EPYC, Intel Xeon)."]}